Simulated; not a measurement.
{"formula": "SrCa2Ag3", "space_group": "P4/mmm", "property": "electric field gradients and quadrupole couplings", "method": {"name": "r²SCAN", "program": "dft", "known_error": "In our tests on 74 crystals, 83 quadrupole couplings of various elements lay typically 10% from the measured ones, and within 25% four times in five, though small ones can be far off."}, "notes": ["The gradients are for atoms at rest. Vzz is the tensor's principal value of largest size. A coupling is the size of eQVzz/h, for the isotope's tabulated quadrupole moment Q (Stone, IAEA, INDC(NDS)-0833, 2021). A site's number counts its element's sites in the structure's order."], "caution": "Some of these results are doubtful; see the notes after them.", "values": {"sites": {"Sr": {"Vzz_1e21_V_per_m2": -2.73, "asymmetry": 0.0, "isotope": "87Sr", "quadrupole_coupling_size_MHz": 20.1, "highest_NQR_line_MHz": 3.36}, "Ca": {"Vzz_1e21_V_per_m2": 0.85, "asymmetry": 0.0, "Vzz_axis": "along c", "isotope": "43Ca", "quadrupole_coupling_size_MHz": 0.838, "highest_NQR_line_MHz": 0.18}, "Ag1": {"Vzz_1e21_V_per_m2": -1.03, "asymmetry": 0.0}, "Ag2": {"Vzz_1e21_V_per_m2": -0.06, "asymmetry": 0.0}}}, "structure": {"cell": {"a": 3.77, "c": 11.182}, "sites": [["Sr", "1a", 0, 0, 0], ["Ca", "2g", 0, 0, 0.3395], ["Ag", "1d", 0.5, 0.5, 0.5], ["Ag", "2h", 0.5, 0.5, 0.1876]], "relaxed_in": "r²SCAN", "starting_structure": "a calculated one from the Alexandria database"}, "ground_state": {"method": "r²SCAN", "program": "dft", "energy_above_hull_meV_per_atom": 43, "magnetic_order": "none"}, "notes_on_the_results": {"notes": ["At Sr, Ag1 and Ag2, a coarser mesh of k-points may change the gradient by up to a quarter, or by 0.04 × 10²¹ V/m² where it is small."]}, "run_times": {"this_property": ["r²SCAN single point with electric field gradients (6 atoms, 2,420 k-points): 9 s on 16 vCPUs (AMD EPYC).", "r²SCAN single point with electric field gradients (6 atoms, 1,152 k-points): 25 s on 4 vCPUs (Intel Xeon).", "Together these used 4.1 vCPU-minutes."]}}